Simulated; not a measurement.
{"formula": "KIrIO6", "space_group": "P312", "property": "band gap", "method": {"name": "HSE06, without phonons or spin–orbit coupling", "program": "The DFT code (and the DFT code for the ground state's spin–orbit coupling)", "known_error": "In our one test on a magnet of a 4d or 5d metal HSE06's gap was about 2 eV wider than the measured one, and in 44 magnetic insulators of 3d metals it missed by 0.7 eV on average."}, "notes": ["Spin–orbit coupling, which is left out, may change this gap.", "An atomic sphere holds only a third to three quarters of a 4d or 5d ion's spin.", "The remaining notes are on the crystal's structure and ground state.", "The magnetic orders were compared without spin–orbit coupling, which is strong on Ir, and can change which is lowest.", "r²SCAN can choose the wrong magnetic order, or give one to a crystal that really has none."], "caution": "The crystal's structure or ground state is in some doubt; see the notes after the results.", "structure": {"cell": {"a": 5.219, "c": 5.977}, "sites": [["K", "1a", 0, 0, 0], ["Ir", "1d", "1/3", "2/3", 0.5], ["I", "1f", "2/3", "1/3", 0.5], ["O", "6l", 0.3781, 0.0085, 0.6792]], "relaxed_in": "r²SCAN", "starting_structure": "a calculated one, made by putting other elements into a structure from the Materials Project or the Crystallography Open Database and relaxing it with the learned potential PET-OMat"}, "values": {"band_gap_eV": 1.65, "gap_type": "direct", "valence_top_at": "M", "conduction_bottom_at": "M", "least_direct_gap_eV": 1.65, "band_gap_with_spin_orbit_eV": null, "sizes_of_the_largest_moments_within_atomic_spheres_μB": {"Ir": 0.47, "O": 0.13}}, "ground_state": {"method": "r²SCAN", "program": "The DFT code, and the DFT code for spin–orbit coupling, in r²SCAN's locally collinear form", "energy_above_hull_meV_per_atom": 52, "band_gap_eV": 0.4, "band_gap_with_spin_orbit_eV": 0.38, "magnetic_order": "ferromagnetic", "kind_of_order_is_decided_in_this_method": false}, "notes_on_the_results": {"notes": ["Both edges belong to the minority spin.", "HSE06 with spin–orbit coupling isn't set up here for magnets. The change that the coupling makes in r²SCAN would leave a gap of 1.62 eV, but what it does to this partly filled shell there needn't hold in HSE06.", "The remaining notes are on the crystal's structure and ground state.", "The magnetic order is undecided, since the lowest states are too close to rank with confidence.", "A distortion to a lower symmetry strains the crystal by up to 1.7% and shifts atoms by up to 0.06 Å, which is averaged out in the structure that is given.", "The two runs' gaps are 0.38 eV with the coupling and 0.42 eV without it. The gap with the coupling is given as it stands, so its difference from the ground state's own gap includes the change of PAW data. The spins' common axis was held where it started, and another may be lower in energy.", "With spin–orbit coupling, Ir's spin density can point many ways within each atom, and r²SCAN has no unique form for that. The run with it takes the locally collinear form, which follows the spin's direction at each point. The gap and Ir's spin can depend strongly on that choice, and on the code. The projected form, which is the DFT code's default and takes only the spin along one axis, tends to give narrower gaps, and the multicollinear form wider ones. None is known to be the most accurate."]}, "run_times": {"this_property": ["HSE06 single point with band energies (9 atoms, 48 k-points, bands at 5 k-points, spin-polarised): 29 s on 16 vCPUs (Intel Xeon)."]}}